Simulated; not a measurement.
{"material": "Ir on CdTe(110)", "family": "semiconductors under one contact", "design": {"semiconductor": "CdTe", "face": "(110)", "contact": "Ir"}, "name": "Ir on CdTe(110)", "semiconductor": "CdTe", "semiconductor_face": "(110)", "contact": "Ir", "contact_structure": "fcc", "contact_space_group": "Fm-3m", "spin": "none, so any magnetic order is left out", "terminating_element": null, "segregated_element": null, "method": "Periodic cells of alternating semiconductor and contact, each with two interfaces and its own orientation of the contact, which takes the strain. The learned potential PET-MAD chose each cell's endings and arrangement. Our DFT code then relaxed all but the semiconductor's middle in r²SCAN (PAW, 480 eV). A barrier joins r²SCAN's Fermi level to the bulk's HSE06 band edges through the electrostatic potential in that middle, with spin–orbit coupling in the valence edge. It and the interface energy are means of the cell's two interfaces. The interface energy is against the bulk semiconductor and the strained contact, whose strain energy is the learned potential's, at the chemical potentials given, and against the pure element for any added atoms. A relaxation has settled once its forces are under 0.12 eV/Å and the next step promises under 0.03 eV, or once they are under 0.35 eV/Å and two steps have gained under 0.03 eV.", "check_against_measurements": {"summary": "The calculated electron barriers were compared with 84 published values, for cleanly laid metals and a few silicides on 16 semiconductors, and their difference between two semiconductors under one contact was 0.42 eV off (root mean square), or 0.38 eV without two partly finished cases. Diamond, SiC, GaN and ZnO were then set aside, as their barriers had been 0.6 to 1.2 eV off in separate checks of changing the contact, and on the other eleven it was 0.30 eV off, against 0.58 eV for predicting none, with barriers that were 0.16 eV too low on average, and nearly 0.4 eV on ZnS, ZnTe and CdTe. The difference between two contacts on one III–V crystal was worse than predicting none, and so was that between two nitrides or other such compounds on Si or Ge. On Ge, counting a later comparison, six of the seven contacts that were calculated under 0.35 eV measure 0.49 to 0.60. The ordered alloys, InAs, GaSb, AlSb, AlP, BP, BAs, BeTe, CdSe, the polar faces of CdS, compound contacts on any of these but Si and Ge, hole barriers, interface energies and the effect of changing the face are unchecked.", "properties": {"electron barrier": {"bar": "missed, with an error in a change of 0.42 eV, against a bar of 0.40 and 1.50 for predicting no change, once two partly finished cases are counted", "least_change_taken_as_resolved": "0.45 eV"}}, "failed": {"a barrier's change between two contacts on one III–V crystal": "an error in a change of 0.22 eV, against a bar of 0.40 and 0.17 for predicting no change", "a barrier's change between two nitrides or other such compounds on Si or Ge": "an error in a change of 0.36 eV, against a bar of 0.40 and 0.26 for predicting no change"}}, "notes": ["every interface is clean and at 0 K; the search lets the outer 3 to 4 Å of each crystal mix, which for a reactive metal can take up most or all of the contact, as that may be only 11 Å thick", "the search is short and can miss the lowest arrangement, and the barriers have no image lowering or band bending", "the k-mesh is shifted to leave out the zone's centre, so states at a band's very edge aren't sampled; a negative barrier means that the Fermi level lies in the band, and its size is rough", "VASP supplied the band edges' small steps from the k-mesh to the true extrema, and the spin–orbit shift"], "caution": "Some of these results are doubtful; see the notes after them.", "electron_barrier_eV": 0.02, "hole_barrier_eV": 1.23, "hse06_band_gap_eV": 1.24, "interface_energy_J_per_m2": 1.54, "values_are": "means over the cells", "cells_without_a_result": 0, "barrier_standard_error_eV": 0.26, "barrier_standard_error_is": "from these cells' scatter", "chemical_potentials_against_the_elements_eV": {"Cd": -0.57, "Te": -0.57, "Ir": 0.0}, "cells": [{"contact_face": "(110)", "contact_strains_percent": [-1.5, -1.5], "area_angstrom2": 91.3, "formula": "Cd39Ir81Te41", "electron_barrier_eV": 0.61, "hole_barrier_eV": 0.64, "interface_energy_J_per_m2": 1.65, "k_mesh": [4, 2, 1], "largest_force_eV_per_angstrom": 0.075, "relaxation_settled": true, "thickest_mixed_layer_angstrom": 0.0, "contact_atoms": 81, "contact_atoms_over_3.6_angstrom_from_the_semiconductors": 49, "structure_from_the_learned_potential": {"lattice_angstrom": [[4.639, 6.561, 0.0], [-9.278, 6.561, 0.0], [-0.51, 1.461, 42.762]], "species": ["Ir", "Ir", "Ir", "Ir", "Ir", "Ir", "Ir", "Ir", "Ir", "Ir", "Ir", "Ir", "Ir", "Ir", "Ir", "Ir", "Ir", "Ir", "Ir", "Ir", "Ir", "Ir", "Ir", "Ir", "Ir", "Ir", "Ir", "Te", "Cd", "Cd", "Cd", "Te", "Te", "Te", "Cd", "Te", "Te", "Te", "Cd", "Cd", "Te", "Cd", "Te", "Cd", "Te", "Cd", "Te", "Te", "Te", "Cd", "Cd", "Cd", "Te", "Te", "Te", "Cd", "Cd", "Cd", "Te", "Te", "Te", "Cd", "Cd", "Cd", "Te", "Te", "Te", "Cd", "Cd", "Cd", "Te", "Te", "Te", "Cd", "Cd", "Cd", "Te", "Te", "Te", "Cd", "Cd", "Cd", "Te", "Te", "Te", "Cd", "Cd", "Cd", "Cd", "Cd", "Te", "Te", "Cd", "Te", "Cd", "Cd", "Te", "Te", "Te", "Cd", "Te", "Te", "Te", "Cd", "Cd", "Cd", "Te", "Ir", "Ir", "Ir", "Ir", "Ir", "Ir", "Ir", "Ir", "Ir", "Ir", "Ir", "Ir", "Ir", "Ir", "Ir", "Ir", "Ir", "Ir", "Ir", "Ir", "Ir", "Ir", "Ir", "Ir", "Ir", "Ir", "Ir", "Ir", "Ir", "Ir", "Ir", "Ir", "Ir", "Ir", "Ir", "Ir", "Ir", "Ir", "Ir", "Ir", "Ir", "Ir", "Ir", "Ir", "Ir", "Ir", "Ir", "Ir", "Ir", "Ir", "Ir", "Ir", "Ir", "Ir"], "cartesian_positions_angstrom": [[-3.889, 11.876, -18.67], [-5.944, 4.586, -18.658], [-2.332, 7.499, -18.647], [-0.785, 3.121, -18.642], [0.248, 6.772, -18.634], [-7.487, 8.956, -18.643], [2.822, 6.048, -18.633], [-3.369, 3.865, -18.611], [-4.932, 8.216, -18.603], [-3.13, 9.676, -17.366], [2.05, 8.241, -17.273], [-0.538, 8.952, -17.274], [0.014, 0.928, -17.263], [-5.701, 10.438, -17.244], [-1.56, 5.307, -17.232], [-4.151, 6.036, -17.225], [1.014, 4.6, -17.231], [-6.718, 6.76, -17.203], [-5.976, 4.558, -15.974], [-7.491, 8.965, -15.974], [-3.884, 11.826, -15.949], [-2.362, 7.493, -15.93], [2.848, 6.084, -15.926], [-0.781, 3.108, -15.922], [0.249, 6.808, -15.912], [-3.386, 3.838, -15.875], [-4.915, 8.269, -15.84], [-2.913, 9.627, -14.403], [-1.573, 5.382, -14.223], [-4.413, 6.001, -14.192], [1.359, 4.595, -14.184], [-1.199, 1.323, -14.086], [0.579, 8.633, -14.07], [-6.377, 8.522, -13.614], [-8.06, 6.22, -13.432], [-0.168, 4.896, -11.76], [-4.684, 5.093, -11.494], [-4.815, 11.497, -11.397], [-2.464, 3.407, -11.132], [-2.417, 10.181, -11.072], [-6.98, 8.492, -9.503], [-0.006, 6.475, -9.333], [-2.293, 8.158, -9.187], [-9.02, 6.636, -9.193], [2.331, 8.059, -9.177], [-4.816, 6.809, -9.153], [-4.651, 4.962, -6.988], [-4.65, 11.487, -6.931], [-0.013, 4.894, -6.974], [-2.324, 9.889, -6.901], [-6.96, 9.77, -7.018], [-2.352, 3.29, -6.942], [-2.32, 8.201, -4.639], [-6.959, 8.201, -4.639], [-2.32, 1.64, -4.639], [-4.639, 6.561, -4.639], [-9.278, 6.561, -4.639], [0.0, 6.561, -4.639], [-4.639, 4.92, -2.32], [-4.639, 11.481, -2.32], [0.0, 4.92, -2.32], [-2.32, 9.841, -2.32], [-6.959, 9.841, -2.32], [-2.32, 3.28, -2.32], [-2.32, 8.201, 0.0], [-6.959, 8.201, 0.0], [-2.32, 1.64, 0.0], [-4.639, 6.561, 0.0], [-9.278, 6.561, 0.0], [0.0, 6.561, 0.0], [-4.639, 4.92, 2.32], [-4.639, 11.481, 2.32], [0.0, 4.92, 2.32], [-2.32, 9.841, 2.32], [-6.959, 9.841, 2.32], [-2.32, 3.28, 2.32], [-2.32, 8.201, 4.639], [-6.959, 8.201, 4.639], [-2.32, 1.64, 4.639], [-4.639, 6.561, 4.639], [-9.278, 6.561, 4.639], [0.0, 6.561, 4.639], [-4.649, 4.927, 6.932], [-4.65, 11.457, 6.975], [-0.009, 4.962, 6.986], [-2.32, 9.773, 7.017], [-6.988, 9.852, 6.943], [-2.322, 3.33, 6.9], [-0.174, 6.811, 9.152], [-4.386, 6.639, 9.192], [-6.949, 8.06, 9.176], [2.347, 8.161, 9.183], [-4.647, 13.038, 9.337], [-2.342, 8.491, 9.5], [-2.411, 3.639, 11.051], [2.184, 3.413, 11.126], [-4.813, 4.941, 11.396], [-0.036, 5.096, 11.49], [-4.8, 11.458, 11.764], [-3.414, 6.222, 13.429], [-1.727, 8.517, 13.609], [0.59, 2.078, 14.062], [-5.836, 7.889, 14.078], [-3.259, 11.159, 14.179], [0.239, 6.006, 14.189], [3.074, 5.383, 14.22], [-2.906, 3.077, 14.393], [-0.269, 8.272, 15.84], [1.262, 3.842, 15.874], [-9.022, 6.816, 15.904], [-5.414, 9.671, 15.92], [-6.42, 6.094, 15.922], [2.285, 7.498, 15.925], [-3.875, 5.271, 15.943], [-2.846, 8.966, 15.963], [-1.327, 4.563, 15.966], [-2.07, 6.763, 17.203], [-3.617, 11.166, 17.212], [0.497, 6.042, 17.225], [3.087, 5.312, 17.224], [-1.056, 10.442, 17.234], [-4.616, 7.492, 17.263], [-0.531, 2.397, 17.27], [-7.222, 8.246, 17.28], [-3.121, 3.119, 17.358], [-0.284, 8.223, 18.599], [1.278, 3.872, 18.603], [-2.84, 8.962, 18.633], [-6.449, 6.052, 18.624], [-9.024, 6.775, 18.626], [-5.416, 9.688, 18.639], [2.314, 7.504, 18.645], [-1.298, 4.59, 18.654], [-3.882, 5.317, 18.667], [-7.226, 8.235, 20.023], [-3.618, 11.145, 20.01], [-4.647, 7.506, 20.037], [-0.524, 2.401, 20.027], [3.082, 5.315, 20.009], [-3.113, 3.124, 20.047], [0.501, 6.055, 20.011], [-1.048, 10.416, 20.021], [-2.074, 6.785, 20.03], [-9.033, 6.772, 21.364], [-5.426, 9.693, 21.374], [-6.456, 6.048, 21.381], [2.31, 7.502, 21.374], [1.276, 3.864, 21.353], [-0.27, 8.232, 21.388], [-1.301, 4.59, 21.373], [-2.844, 8.961, 21.396], [-3.882, 5.319, 21.392], [3.075, 5.314, 22.73], [-7.228, 8.242, 22.726], [-3.628, 11.145, 22.712], [0.505, 6.041, 22.731], [-0.522, 2.404, 22.726], [-2.072, 6.769, 22.747], [-3.102, 3.133, 22.741], [-4.654, 7.509, 22.749], [-1.039, 10.422, 22.727]]}, "structure_relaxed_in_r2scan": {"lattice_angstrom": [[4.639, 6.561, 0.0], [-9.278, 6.561, 0.0], [-0.507, 1.462, 42.744]], "species": ["Ir", "Ir", "Ir", "Ir", "Ir", "Ir", "Ir", "Ir", "Ir", "Ir", "Ir", "Ir", "Ir", "Ir", "Ir", "Ir", "Ir", "Ir", "Ir", "Ir", "Ir", "Ir", "Ir", "Ir", "Ir", "Ir", "Ir", "Te", "Cd", "Cd", "Cd", "Te", "Te", "Te", "Cd", "Te", "Te", "Te", "Cd", "Cd", "Te", "Cd", "Te", "Cd", "Te", "Cd", "Te", "Te", "Te", "Cd", "Cd", "Cd", "Te", "Te", "Te", "Cd", "Cd", "Cd", "Te", "Te", "Te", "Cd", "Cd", "Cd", "Te", "Te", "Te", "Cd", "Cd", "Cd", "Te", "Te", "Te", "Cd", "Cd", "Cd", "Te", "Te", "Te", "Cd", "Cd", "Cd", "Te", "Te", "Te", "Cd", "Cd", "Cd", "Cd", "Cd", "Te", "Te", "Cd", "Te", "Cd", "Cd", "Te", "Te", "Te", "Cd", "Te", "Te", "Te", "Cd", "Cd", "Cd", "Te", "Ir", "Ir", "Ir", "Ir", "Ir", "Ir", "Ir", "Ir", "Ir", "Ir", "Ir", "Ir", "Ir", "Ir", "Ir", "Ir", "Ir", "Ir", "Ir", "Ir", "Ir", "Ir", "Ir", "Ir", "Ir", "Ir", "Ir", "Ir", "Ir", "Ir", "Ir", "Ir", "Ir", "Ir", "Ir", "Ir", "Ir", "Ir", "Ir", "Ir", "Ir", "Ir", "Ir", "Ir", "Ir", "Ir", "Ir", "Ir", "Ir", "Ir", "Ir", "Ir", "Ir", "Ir"], "cartesian_positions_angstrom": [[-3.898, 11.867, -18.662], [-5.952, 4.578, -18.652], [-2.349, 7.49, -18.635], [-0.798, 3.119, -18.632], [0.23, 6.76, -18.616], [-7.496, 8.951, -18.626], [2.816, 6.047, -18.636], [-3.372, 3.86, -18.622], [-4.93, 8.21, -18.626], [-3.14, 9.674, -17.362], [2.035, 8.238, -17.296], [-0.542, 8.952, -17.275], [0.001, 0.925, -17.275], [-5.709, 10.431, -17.267], [-1.582, 5.308, -17.237], [-4.165, 6.025, -17.246], [1.011, 4.59, -17.239], [-6.722, 6.752, -17.236], [-5.982, 4.57, -15.967], [-7.5, 8.945, -15.947], [-3.894, 11.829, -15.949], [-2.363, 7.494, -15.925], [2.844, 6.08, -15.93], [-0.796, 3.1, -15.915], [0.249, 6.808, -15.909], [-3.395, 3.81, -15.867], [-4.945, 8.276, -15.867], [-2.883, 9.632, -14.429], [-1.562, 5.37, -14.243], [-4.379, 6.021, -14.235], [1.318, 4.554, -14.231], [-1.241, 1.294, -14.09], [0.634, 8.601, -14.043], [-6.328, 8.54, -13.594], [-7.969, 6.24, -13.462], [-0.148, 4.898, -11.74], [-4.674, 5.104, -11.493], [-4.771, 11.533, -11.43], [-2.446, 3.472, -11.061], [-2.405, 10.2, -11.052], [-6.972, 8.516, -9.503], [-0.003, 6.48, -9.325], [-2.294, 8.157, -9.194], [-9.006, 6.65, -9.205], [2.339, 8.061, -9.169], [-4.824, 6.815, -9.152], [-4.65, 4.966, -6.987], [-4.647, 11.498, -6.939], [-0.01, 4.897, -6.968], [-2.326, 9.887, -6.907], [-6.953, 9.776, -7.015], [-2.351, 3.293, -6.94], [-2.32, 8.201, -4.639], [-6.959, 8.201, -4.639], [-2.32, 1.64, -4.639], [-4.639, 6.561, -4.639], [-9.278, 6.561, -4.639], [0.0, 6.561, -4.639], [-4.639, 4.92, -2.32], [-4.639, 11.481, -2.32], [0.0, 4.92, -2.32], [-2.32, 9.841, -2.32], [-6.959, 9.841, -2.32], [-2.32, 3.28, -2.32], [-2.32, 8.201, 0.0], [-6.959, 8.201, 0.0], [-2.32, 1.64, 0.0], [-4.639, 6.561, 0.0], [-9.278, 6.561, 0.0], [0.0, 6.561, 0.0], [-4.639, 4.92, 2.32], [-4.639, 11.481, 2.32], [0.0, 4.92, 2.32], [-2.32, 9.841, 2.32], [-6.959, 9.841, 2.32], [-2.32, 3.28, 2.32], [-2.32, 8.201, 4.639], [-6.959, 8.201, 4.639], [-2.32, 1.64, 4.639], [-4.639, 6.561, 4.639], [-9.278, 6.561, 4.639], [0.0, 6.561, 4.639], [-4.646, 4.937, 6.937], [-4.647, 11.46, 6.97], [-0.009, 4.966, 6.985], [-2.314, 9.777, 7.014], [-6.988, 9.855, 6.938], [-2.325, 3.328, 6.905], [-0.183, 6.818, 9.149], [-4.367, 6.651, 9.202], [-6.937, 8.063, 9.168], [2.348, 8.158, 9.193], [-4.64, 13.042, 9.328], [-2.333, 8.516, 9.502], [-2.395, 3.651, 11.038], [2.201, 3.477, 11.057], [-4.766, 4.97, 11.424], [-0.026, 5.11, 11.489], [-4.782, 11.465, 11.747], [-3.329, 6.244, 13.457], [-1.681, 8.539, 13.599], [0.641, 2.049, 14.046], [-5.873, 7.859, 14.094], [-3.308, 11.114, 14.233], [0.262, 6.02, 14.238], [3.079, 5.359, 14.252], [-2.885, 3.087, 14.432], [-0.292, 8.284, 15.87], [1.248, 3.812, 15.872], [-9.022, 6.812, 15.908], [-5.428, 9.661, 15.919], [-6.43, 6.085, 15.933], [2.284, 7.498, 15.928], [-3.889, 5.277, 15.945], [-2.853, 8.942, 15.952], [-1.335, 4.573, 15.969], [-2.075, 6.753, 17.234], [-3.621, 11.155, 17.233], [0.482, 6.033, 17.251], [3.072, 5.318, 17.24], [-1.065, 10.434, 17.27], [-4.628, 7.487, 17.28], [-0.534, 2.394, 17.28], [-7.237, 8.241, 17.302], [-3.127, 3.118, 17.361], [-0.284, 8.212, 18.629], [1.272, 3.866, 18.616], [-2.848, 8.954, 18.629], [-6.454, 6.055, 18.641], [-9.036, 6.766, 18.627], [-5.434, 9.688, 18.628], [2.298, 7.494, 18.645], [-1.304, 4.587, 18.658], [-3.888, 5.312, 18.661], [-7.236, 8.234, 20.029], [-3.624, 11.143, 19.994], [-4.657, 7.505, 20.028], [-0.536, 2.393, 20.021], [3.075, 5.309, 20.0], [-3.11, 3.118, 20.02], [0.493, 6.042, 20.03], [-1.05, 10.407, 20.016], [-2.084, 6.778, 20.039], [-9.042, 6.769, 21.363], [-5.43, 9.686, 21.363], [-6.46, 6.042, 21.373], [2.307, 7.5, 21.371], [1.268, 3.862, 21.369], [-0.275, 8.23, 21.386], [-1.305, 4.583, 21.379], [-2.854, 8.96, 21.38], [-3.889, 5.311, 21.385], [3.07, 5.307, 22.713], [-7.237, 8.237, 22.729], [-3.627, 11.138, 22.711], [0.496, 6.04, 22.739], [-0.529, 2.405, 22.731], [-2.078, 6.773, 22.742], [-3.112, 3.134, 22.729], [-4.663, 7.498, 22.73], [-1.052, 10.411, 22.726]]}}, {"contact_face": "(110)", "contact_strains_percent": [-1.5, -1.5], "area_angstrom2": 60.9, "formula": "Cd23Ir54Te27", "electron_barrier_eV": 0.29, "hole_barrier_eV": 0.95, "interface_energy_J_per_m2": 1.6, "rough_electron_barriers_at_the_semiconductors_upper_and_lower_faces_from_the_field_in_its_middle_eV": [0.06, 0.52], "k_mesh": [4, 4, 1], "largest_force_eV_per_angstrom": 0.09, "relaxation_settled": true, "thickest_mixed_layer_angstrom": 0.0, "contact_atoms": 54, "contact_atoms_over_3.6_angstrom_from_the_semiconductors": 36, "structure_from_the_learned_potential": {"lattice_angstrom": [[4.639, 6.561, 0.0], [-4.639, 6.561, 0.0], [-2.118, 1.53, 40.901]], "species": ["Ir", "Ir", "Ir", "Ir", "Ir", "Ir", "Ir", "Ir", "Ir", "Ir", "Ir", "Ir", "Ir", "Ir", "Ir", "Ir", "Ir", "Ir", "Te", "Te", "Te", "Cd", "Te", "Te", "Te", "Cd", "Cd", "Te", "Te", "Cd", "Cd", "Te", "Te", "Cd", "Cd", "Te", "Te", "Cd", "Cd", "Te", "Te", "Cd", "Cd", "Te", "Te", "Cd", "Cd", "Te", "Te", "Cd", "Cd", "Te", "Te", "Cd", "Cd", "Cd", "Cd", "Te", "Te", "Cd", "Te", "Cd", "Te", "Te", "Cd", "Cd", "Te", "Te", "Ir", "Ir", "Ir", "Ir", "Ir", "Ir", "Ir", "Ir", "Ir", "Ir", "Ir", "Ir", "Ir", "Ir", "Ir", "Ir", "Ir", "Ir", "Ir", "Ir", "Ir", "Ir", "Ir", "Ir", "Ir", "Ir", "Ir", "Ir", "Ir", "Ir", "Ir", "Ir", "Ir", "Ir", "Ir", "Ir"], "cartesian_positions_angstrom": [[2.344, 8.191, -16.677], [-2.296, 8.189, -16.669], [-0.741, 10.391, -16.601], [0.794, 6.003, -16.602], [-3.846, 6.002, -16.586], [-0.746, 3.822, -16.574], [0.037, 8.198, -15.334], [0.01, 1.635, -15.32], [1.599, 3.827, -15.237], [-1.545, 6.003, -15.225], [1.601, 10.376, -15.211], [3.085, 6.011, -15.21], [-2.301, 8.188, -13.964], [-0.73, 10.358, -13.907], [0.782, 6.037, -13.906], [-3.886, 6.003, -13.893], [2.343, 8.209, -13.883], [-0.702, 3.827, -13.845], [-0.106, 8.107, -12.48], [0.134, 1.584, -12.478], [0.514, 4.843, -11.588], [-2.284, 3.523, -11.566], [-0.058, 11.494, -11.57], [-2.34, 8.312, -9.397], [2.282, 8.29, -9.293], [-0.116, 6.627, -9.233], [0.01, 0.211, -9.006], [-0.032, 11.452, -6.935], [0.022, 4.929, -6.976], [-2.339, 9.766, -6.996], [-2.307, 3.316, -6.929], [-2.32, 8.201, -4.639], [2.32, 8.201, -4.639], [-4.639, 6.561, -4.639], [0.0, 6.561, -4.639], [0.0, 11.481, -2.32], [0.0, 4.92, -2.32], [-2.32, 9.841, -2.32], [-2.32, 3.28, -2.32], [-2.32, 8.201, 0.0], [2.32, 8.201, 0.0], [-4.639, 6.561, 0.0], [0.0, 6.561, 0.0], [0.0, 11.481, 2.32], [0.0, 4.92, 2.32], [-2.32, 9.841, 2.32], [-2.32, 3.28, 2.32], [-2.32, 8.201, 4.639], [2.32, 8.201, 4.639], [-4.639, 6.561, 4.639], [0.0, 6.561, 4.639], [0.006, 11.437, 6.94], [-0.014, 4.946, 6.976], [-2.348, 9.857, 6.926], [-2.294, 3.267, 6.945], [-0.046, 6.689, 9.201], [0.008, 13.055, 9.24], [2.358, 8.161, 9.266], [-2.4, 8.233, 9.286], [2.215, 3.442, 11.46], [0.058, 11.356, 11.531], [-2.215, 3.217, 11.563], [-0.049, 5.102, 11.563], [-0.507, 1.946, 13.704], [-0.028, 12.132, 14.245], [-0.942, 5.183, 14.287], [0.986, 7.634, 14.528], [-2.072, 9.666, 14.539], [0.234, 3.146, 15.983], [3.287, 7.534, 16.012], [0.245, 9.752, 16.018], [-1.324, 7.519, 16.029], [1.774, 5.346, 16.04], [-2.847, 5.346, 16.156], [-3.64, 7.518, 17.378], [-0.551, 11.924, 17.384], [-2.093, 3.171, 17.373], [-0.532, 5.336, 17.393], [0.996, 7.53, 17.461], [-2.093, 9.726, 17.457], [0.237, 3.147, 18.737], [3.308, 7.549, 18.747], [-1.316, 7.522, 18.774], [0.218, 9.739, 18.777], [1.776, 5.349, 18.787], [-2.868, 5.349, 18.809], [-0.546, 5.339, 20.174], [0.999, 7.541, 20.175], [-2.098, 9.719, 20.165], [-2.087, 3.161, 20.15], [-0.547, 11.92, 20.175], [-3.65, 7.536, 20.166], [-1.323, 7.529, 21.511], [0.221, 9.729, 21.516], [1.776, 5.354, 21.512], [-2.861, 5.35, 21.537], [3.31, 7.541, 21.524], [0.227, 3.157, 21.517], [-2.095, 9.723, 22.862], [-0.545, 11.92, 22.886], [0.995, 7.535, 22.883], [-3.643, 7.53, 22.88], [-2.094, 3.162, 22.865], [-0.543, 5.352, 22.884]]}, "structure_relaxed_in_r2scan": {"lattice_angstrom": [[4.639, 6.561, 0.0], [-4.639, 6.561, 0.0], [-2.118, 1.521, 40.882]], "species": ["Ir", "Ir", "Ir", "Ir", "Ir", "Ir", "Ir", "Ir", "Ir", "Ir", "Ir", "Ir", "Ir", "Ir", "Ir", "Ir", "Ir", "Ir", "Te", "Te", "Te", "Cd", "Te", "Te", "Te", "Cd", "Cd", "Te", "Te", "Cd", "Cd", "Te", "Te", "Cd", "Cd", "Te", "Te", "Cd", "Cd", "Te", "Te", "Cd", "Cd", "Te", "Te", "Cd", "Cd", "Te", "Te", "Cd", "Cd", "Te", "Te", "Cd", "Cd", "Cd", "Cd", "Te", "Te", "Cd", "Te", "Cd", "Te", "Te", "Cd", "Cd", "Te", "Te", "Ir", "Ir", "Ir", "Ir", "Ir", "Ir", "Ir", "Ir", "Ir", "Ir", "Ir", "Ir", "Ir", "Ir", "Ir", "Ir", "Ir", "Ir", "Ir", "Ir", "Ir", "Ir", "Ir", "Ir", "Ir", "Ir", "Ir", "Ir", "Ir", "Ir", "Ir", "Ir", "Ir", "Ir", "Ir", "Ir"], "cartesian_positions_angstrom": [[2.347, 8.196, -16.672], [-2.291, 8.195, -16.665], [-0.741, 10.39, -16.605], [0.791, 6.01, -16.617], [-3.842, 6.012, -16.608], [-0.744, 3.831, -16.595], [0.043, 8.203, -15.317], [0.007, 1.644, -15.315], [1.583, 3.836, -15.227], [-1.537, 5.992, -15.219], [1.587, 10.393, -15.233], [3.097, 6.013, -15.23], [-2.305, 8.191, -13.967], [-0.749, 10.379, -13.903], [0.809, 6.013, -13.899], [-3.858, 5.992, -13.891], [2.345, 8.21, -13.879], [-0.718, 3.842, -13.848], [-0.102, 8.093, -12.517], [0.114, 1.582, -12.508], [0.549, 4.834, -11.57], [-2.273, 3.511, -11.55], [-0.034, 11.498, -11.576], [-2.338, 8.32, -9.399], [2.275, 8.276, -9.263], [-0.135, 6.604, -9.273], [0.013, 0.226, -9.011], [-0.033, 11.455, -6.931], [0.023, 4.933, -6.964], [-2.343, 9.759, -7.011], [-2.305, 3.318, -6.938], [-2.32, 8.201, -4.639], [2.32, 8.201, -4.639], [-4.639, 6.561, -4.639], [0.0, 6.561, -4.639], [0.0, 11.481, -2.32], [0.0, 4.92, -2.32], [-2.32, 9.841, -2.32], [-2.32, 3.28, -2.32], [-2.32, 8.201, 0.0], [2.32, 8.201, 0.0], [-4.639, 6.561, 0.0], [0.0, 6.561, 0.0], [0.0, 11.481, 2.32], [0.0, 4.92, 2.32], [-2.32, 9.841, 2.32], [-2.32, 3.28, 2.32], [-2.32, 8.201, 4.639], [2.32, 8.201, 4.639], [-4.639, 6.561, 4.639], [0.0, 6.561, 4.639], [0.002, 11.448, 6.939], [-0.013, 4.944, 6.961], [-2.346, 9.845, 6.951], [-2.303, 3.266, 6.959], [-0.04, 6.682, 9.195], [0.0, 13.048, 9.265], [2.356, 8.168, 9.266], [-2.397, 8.228, 9.295], [2.192, 3.44, 11.496], [0.052, 11.342, 11.53], [-2.216, 3.209, 11.605], [-0.058, 5.116, 11.546], [-0.492, 1.982, 13.669], [-0.05, 12.171, 14.253], [-0.932, 5.151, 14.308], [0.981, 7.572, 14.58], [-2.046, 9.722, 14.576], [0.241, 3.123, 15.999], [3.309, 7.552, 16.017], [0.249, 9.754, 16.026], [-1.336, 7.518, 16.023], [1.771, 5.344, 16.014], [-2.855, 5.346, 16.15], [-3.641, 7.515, 17.38], [-0.538, 11.903, 17.388], [-2.089, 3.171, 17.377], [-0.55, 5.354, 17.383], [1.001, 7.532, 17.446], [-2.095, 9.72, 17.447], [0.228, 3.158, 18.748], [3.32, 7.528, 18.758], [-1.32, 7.521, 18.786], [0.228, 9.725, 18.781], [1.774, 5.345, 18.784], [-2.865, 5.345, 18.816], [-0.548, 5.346, 20.164], [1.007, 7.534, 20.149], [-2.091, 9.72, 20.137], [-2.083, 3.159, 20.136], [-0.544, 11.908, 20.166], [-3.645, 7.54, 20.154], [-1.316, 7.533, 21.513], [0.224, 9.718, 21.513], [1.776, 5.343, 21.518], [-2.866, 5.347, 21.534], [3.316, 7.537, 21.509], [0.229, 3.162, 21.508], [-2.098, 9.719, 22.869], [-0.549, 11.906, 22.88], [1.007, 7.528, 22.877], [-3.638, 7.528, 22.872], [-2.091, 3.158, 22.869], [-0.543, 5.349, 22.879]]}}, {"contact_face": "(100)", "contact_strains_percent": [4.5, -1.5], "area_angstrom2": 91.3, "formula": "Cd32Ir83Te36", "electron_barrier_eV": -0.5, "hole_barrier_eV": 1.74, "interface_energy_J_per_m2": 1.44, "rough_electron_barriers_at_the_semiconductors_upper_and_lower_faces_from_the_field_in_its_middle_eV": [-0.39, -0.61], "k_mesh": [4, 2, 1], "largest_force_eV_per_angstrom": 0.086, "relaxation_settled": true, "thickest_mixed_layer_angstrom": 0.0, "contact_atoms": 83, "contact_atoms_over_3.6_angstrom_from_the_semiconductors": 56, "structure_from_the_learned_potential": {"lattice_angstrom": [[4.639, 6.561, 0.0], [-9.278, 6.561, 0.0], [4.253, -3.691, 39.679]], "species": ["Ir", "Ir", "Ir", "Ir", "Ir", "Ir", "Ir", "Ir", "Ir", "Ir", "Ir", "Ir", "Ir", "Ir", "Ir", "Ir", "Ir", "Ir", "Ir", "Ir", "Ir", "Ir", "Ir", "Ir", "Te", "Te", "Te", "Te", "Te", "Cd", "Cd", "Te", "Te", "Te", "Cd", "Cd", "Cd", "Te", "Te", "Te", "Cd", "Cd", "Cd", "Te", "Te", "Te", "Cd", "Cd", "Cd", "Te", "Te", "Te", "Cd", "Cd", "Cd", "Te", "Te", "Te", "Cd", "Cd", "Cd", "Te", "Te", "Te", "Cd", "Cd", "Cd", "Te", "Te", "Te", "Cd", "Cd", "Cd", "Te", "Te", "Te", "Cd", "Cd", "Cd", "Cd", "Cd", "Cd", "Te", "Te", "Te", "Cd", "Cd", "Te", "Te", "Te", "Te", "Cd", "Ir", "Ir", "Ir", "Ir", "Ir", "Ir", "Ir", "Ir", "Ir", "Ir", "Ir", "Ir", "Ir", "Ir", "Ir", "Ir", "Ir", "Ir", "Ir", "Ir", "Ir", "Ir", "Ir", "Ir", "Ir", "Ir", "Ir", "Ir", "Ir", "Ir", "Ir", "Ir", "Ir", "Ir", "Ir", "Ir", "Ir", "Ir", "Ir", "Ir", "Ir", "Ir", "Ir", "Ir", "Ir", "Ir", "Ir", "Ir", "Ir", "Ir", "Ir", "Ir", "Ir", "Ir", "Ir", "Ir", "Ir", "Ir", "Ir"], "cartesian_positions_angstrom": [[-3.402, 10.69, -16.091], [-5.34, 4.709, -16.105], [2.789, 6.334, -16.088], [-2.656, 5.266, -16.103], [0.47, 3.031, -16.071], [-0.321, 8.524, -16.081], [-2.228, 2.488, -16.093], [-8.423, 6.897, -16.067], [-5.728, 7.433, -16.069], [0.087, 5.767, -16.062], [-2.984, 7.964, -16.074], [-6.171, 10.164, -16.032], [1.282, 7.469, -14.264], [-1.15, 4.142, -14.27], [-4.533, 9.038, -14.261], [-3.766, 3.597, -14.263], [-4.97, 11.784, -14.232], [-1.855, 9.621, -14.213], [-1.5, 6.852, -14.204], [-4.175, 6.343, -14.208], [-6.864, 5.785, -14.209], [-0.727, 1.393, -14.119], [-7.246, 8.511, -14.014], [1.605, 4.75, -13.977], [-5.26, 4.675, -12.406], [0.26, 3.139, -12.37], [-8.48, 6.581, -12.365], [-5.803, 10.172, -12.352], [0.128, 6.347, -12.251], [-3.012, 8.014, -12.203], [-2.691, 2.436, -12.075], [-2.37, 8.263, -9.439], [-6.875, 8.367, -9.338], [-2.295, 1.788, -9.359], [0.002, 6.764, -9.134], [0.108, 0.32, -8.974], [-4.672, 6.842, -8.701], [-4.658, 4.794, -6.886], [-4.676, 11.498, -6.991], [0.027, 4.96, -7.01], [-2.41, 9.825, -6.949], [-6.973, 9.814, -6.93], [-2.25, 3.307, -6.905], [-2.32, 8.201, -4.639], [-6.959, 8.201, -4.639], [-2.32, 1.64, -4.639], [-4.639, 6.561, -4.639], [-9.278, 6.561, -4.639], [0.0, 6.561, -4.639], [-4.639, 4.92, -2.32], [-4.639, 11.481, -2.32], [0.0, 4.92, -2.32], [-2.32, 9.841, -2.32], [-6.959, 9.841, -2.32], [-2.32, 3.28, -2.32], [-2.32, 8.201, 0.0], [-6.959, 8.201, 0.0], [-2.32, 1.64, 0.0], [-4.639, 6.561, 0.0], [-9.278, 6.561, 0.0], [0.0, 6.561, 0.0], [-4.639, 4.92, 2.32], [-4.639, 11.481, 2.32], [0.0, 4.92, 2.32], [-2.32, 9.841, 2.32], [-6.959, 9.841, 2.32], [-2.32, 3.28, 2.32], [-2.32, 8.201, 4.639], [-6.959, 8.201, 4.639], [-2.32, 1.64, 4.639], [-4.639, 6.561, 4.639], [-9.278, 6.561, 4.639], [0.0, 6.561, 4.639], [-4.617, 4.968, 7.021], [-4.638, 11.355, 6.875], [-0.018, 4.951, 6.989], [-2.238, 9.838, 6.942], [-7.029, 9.846, 6.935], [-2.328, 3.287, 6.913], [0.106, 6.854, 9.025], [-0.06, 0.277, 8.699], [-4.603, 6.67, 9.256], [-6.978, 8.209, 9.343], [-2.234, 1.836, 9.307], [-2.3, 8.318, 9.375], [-2.24, 9.213, 12.034], [-7.666, 8.141, 12.053], [-1.224, 3.917, 12.138], [0.597, 6.811, 12.166], [-5.262, 11.368, 12.255], [-4.628, 5.922, 12.28], [-2.624, 2.087, 13.793], [2.365, 5.876, 14.032], [-2.977, 4.851, 14.035], [-5.713, 4.237, 14.056], [-8.833, 6.494, 14.058], [-6.493, 9.74, 14.08], [0.118, 2.659, 14.081], [-3.399, 7.569, 14.082], [-3.773, 10.261, 14.086], [-0.743, 8.085, 14.088], [-6.133, 7.044, 14.093], [-0.317, 5.363, 14.106], [-7.666, 8.108, 15.93], [-2.233, 9.194, 15.93], [-7.274, 5.37, 15.92], [-5.345, 11.411, 15.928], [-4.562, 5.893, 15.927], [-4.175, 3.175, 15.932], [-1.086, 1.006, 15.935], [-4.952, 8.654, 15.951], [1.234, 4.264, 15.963], [0.846, 7.003, 15.964], [-1.861, 6.475, 15.966], [-1.473, 3.741, 15.965], [-6.493, 9.755, 17.848], [-8.804, 6.456, 17.844], [2.404, 5.926, 17.843], [-0.312, 5.372, 17.858], [0.075, 2.63, 17.867], [-2.632, 2.094, 17.834], [-0.699, 8.116, 17.876], [-3.41, 7.555, 17.851], [-3.032, 4.825, 17.846], [-5.734, 4.293, 17.843], [-3.798, 10.286, 17.863], [-6.103, 7.019, 17.866], [1.234, 4.282, 19.789], [-1.09, 0.999, 19.768], [0.846, 7.003, 19.758], [-1.861, 6.473, 19.785], [-1.472, 3.746, 19.758], [-4.18, 3.179, 19.77], [-2.248, 9.201, 19.785], [-4.946, 8.654, 19.768], [-4.563, 5.921, 19.784], [-7.27, 5.374, 19.74], [-5.34, 11.384, 19.772], [-7.654, 8.106, 19.783], [-0.328, 5.384, 21.705], [-2.647, 2.1, 21.696], [-0.698, 8.1, 21.705], [-3.416, 7.546, 21.711], [-3.018, 4.819, 21.694], [-5.713, 4.287, 21.665], [-3.792, 10.296, 21.711], [-6.484, 9.744, 21.672], [-6.103, 7.026, 21.71], [-8.809, 6.458, 21.667], [2.401, 5.931, 21.686], [0.053, 2.646, 21.66]]}, "structure_relaxed_in_r2scan": {"lattice_angstrom": [[4.639, 6.561, 0.0], [-9.278, 6.561, 0.0], [4.25, -3.698, 39.613]], "species": ["Ir", "Ir", "Ir", "Ir", "Ir", "Ir", "Ir", "Ir", "Ir", "Ir", "Ir", "Ir", "Ir", "Ir", "Ir", "Ir", "Ir", "Ir", "Ir", "Ir", "Ir", "Ir", "Ir", "Ir", "Te", "Te", "Te", "Te", "Te", "Cd", "Cd", "Te", "Te", "Te", "Cd", "Cd", "Cd", "Te", "Te", "Te", "Cd", "Cd", "Cd", "Te", "Te", "Te", "Cd", "Cd", "Cd", "Te", "Te", "Te", "Cd", "Cd", "Cd", "Te", "Te", "Te", "Cd", "Cd", "Cd", "Te", "Te", "Te", "Cd", "Cd", "Cd", "Te", "Te", "Te", "Cd", "Cd", "Cd", "Te", "Te", "Te", "Cd", "Cd", "Cd", "Cd", "Cd", "Cd", "Te", "Te", "Te", "Cd", "Cd", "Te", "Te", "Te", "Te", "Cd", "Ir", "Ir", "Ir", "Ir", "Ir", "Ir", "Ir", "Ir", "Ir", "Ir", "Ir", "Ir", "Ir", "Ir", "Ir", "Ir", "Ir", "Ir", "Ir", "Ir", "Ir", "Ir", "Ir", "Ir", "Ir", "Ir", "Ir", "Ir", "Ir", "Ir", "Ir", "Ir", "Ir", "Ir", "Ir", "Ir", "Ir", "Ir", "Ir", "Ir", "Ir", "Ir", "Ir", "Ir", "Ir", "Ir", "Ir", "Ir", "Ir", "Ir", "Ir", "Ir", "Ir", "Ir", "Ir", "Ir", "Ir", "Ir", "Ir"], "cartesian_positions_angstrom": [[-3.39, 10.691, -16.09], [-5.342, 4.712, -16.082], [2.79, 6.352, -16.095], [-2.642, 5.263, -16.083], [0.462, 3.036, -16.068], [-0.32, 8.543, -16.082], [-2.234, 2.505, -16.09], [-8.416, 6.891, -16.065], [-5.734, 7.449, -16.053], [0.095, 5.781, -16.051], [-2.991, 7.97, -16.07], [-6.165, 10.181, -16.043], [1.269, 7.49, -14.27], [-1.144, 4.162, -14.256], [-4.528, 9.054, -14.266], [-3.765, 3.605, -14.26], [-4.971, 11.784, -14.244], [-1.852, 9.61, -14.218], [-1.494, 6.876, -14.206], [-4.172, 6.356, -14.211], [-6.864, 5.768, -14.219], [-0.728, 1.399, -14.096], [-7.258, 8.522, -13.938], [1.598, 4.748, -13.914], [-5.258, 4.671, -12.419], [0.217, 3.147, -12.335], [-8.461, 6.614, -12.379], [-5.8, 10.166, -12.352], [0.136, 6.331, -12.269], [-3.022, 8.009, -12.227], [-2.682, 2.431, -12.097], [-2.377, 8.243, -9.418], [-6.874, 8.348, -9.31], [-2.296, 1.754, -9.338], [-0.001, 6.731, -9.218], [0.102, 0.288, -9.054], [-4.67, 6.838, -8.709], [-4.652, 4.791, -6.87], [-4.665, 11.504, -6.98], [0.027, 4.968, -7.002], [-2.406, 9.808, -7.001], [-6.969, 9.824, -6.959], [-2.242, 3.288, -6.952], [-2.32, 8.201, -4.639], [-6.959, 8.201, -4.639], [-2.32, 1.64, -4.639], [-4.639, 6.561, -4.639], [-9.278, 6.561, -4.639], [0.0, 6.561, -4.639], [-4.639, 4.92, -2.32], [-4.639, 11.481, -2.32], [0.0, 4.92, -2.32], [-2.32, 9.841, -2.32], [-6.959, 9.841, -2.32], [-2.32, 3.28, -2.32], [-2.32, 8.201, 0.0], [-6.959, 8.201, 0.0], [-2.32, 1.64, 0.0], [-4.639, 6.561, 0.0], [-9.278, 6.561, 0.0], [0.0, 6.561, 0.0], [-4.639, 4.92, 2.32], [-4.639, 11.481, 2.32], [0.0, 4.92, 2.32], [-2.32, 9.841, 2.32], [-6.959, 9.841, 2.32], [-2.32, 3.28, 2.32], [-2.32, 8.201, 4.639], [-6.959, 8.201, 4.639], [-2.32, 1.64, 4.639], [-4.639, 6.561, 4.639], [-9.278, 6.561, 4.639], [0.0, 6.561, 4.639], [-4.616, 4.969, 7.009], [-4.646, 11.357, 6.871], [-0.02, 4.963, 6.992], [-2.24, 9.83, 6.983], [-7.04, 9.832, 6.987], [-2.324, 3.283, 6.95], [0.068, 6.792, 9.156], [-0.087, 0.254, 8.754], [-4.605, 6.63, 9.331], [-6.994, 8.17, 9.327], [-2.267, 1.811, 9.299], [-2.317, 8.313, 9.37], [-2.255, 9.212, 12.066], [-7.648, 8.155, 12.082], [-1.243, 3.902, 12.179], [0.629, 6.847, 12.196], [-5.263, 11.369, 12.279], [-4.625, 5.949, 12.296], [-2.626, 2.097, 13.877], [2.378, 5.872, 14.038], [-2.984, 4.87, 14.029], [-5.716, 4.246, 14.07], [-8.826, 6.504, 14.072], [-6.479, 9.736, 14.089], [0.133, 2.668, 14.083], [-3.416, 7.584, 14.086], [-3.77, 10.276, 14.105], [-0.762, 8.094, 14.08], [-6.135, 7.037, 14.103], [-0.311, 5.372, 14.11], [-7.66, 8.1, 15.934], [-2.234, 9.209, 15.933], [-7.272, 5.378, 15.924], [-5.341, 11.41, 15.93], [-4.556, 5.9, 15.922], [-4.19, 3.194, 15.959], [-1.07, 0.993, 15.956], [-4.955, 8.658, 15.94], [1.238, 4.278, 15.945], [0.844, 6.997, 15.971], [-1.862, 6.474, 15.948], [-1.476, 3.758, 15.977], [-6.5, 9.768, 17.834], [-8.801, 6.454, 17.849], [2.404, 5.93, 17.832], [-0.305, 5.377, 17.857], [0.077, 2.64, 17.831], [-2.633, 2.095, 17.83], [-0.704, 8.114, 17.835], [-3.405, 7.552, 17.828], [-3.031, 4.831, 17.833], [-5.739, 4.297, 17.841], [-3.805, 10.286, 17.845], [-6.097, 7.02, 17.855], [1.232, 4.282, 19.769], [-1.089, 1.009, 19.754], [0.835, 7.01, 19.719], [-1.859, 6.476, 19.754], [-1.469, 3.746, 19.718], [-4.186, 3.185, 19.751], [-2.242, 9.209, 19.754], [-4.946, 8.658, 19.726], [-4.57, 5.92, 19.761], [-7.262, 5.375, 19.726], [-5.334, 11.394, 19.746], [-7.662, 8.107, 19.759], [-0.332, 5.379, 21.678], [-2.64, 2.1, 21.667], [-0.695, 8.103, 21.662], [-3.418, 7.55, 21.666], [-3.017, 4.818, 21.65], [-5.717, 4.287, 21.651], [-3.796, 10.289, 21.66], [-6.478, 9.743, 21.643], [-6.1, 7.04, 21.662], [-8.818, 6.464, 21.638], [2.394, 5.932, 21.63], [0.052, 2.643, 21.628]]}}, {"contact_face": "(100)", "contact_strains_percent": [4.5, -1.5], "area_angstrom2": 91.3, "formula": "Cd37Ir83Te39", "electron_barrier_eV": -0.33, "hole_barrier_eV": 1.58, "interface_energy_J_per_m2": 1.48, "k_mesh": [4, 2, 1], "largest_force_eV_per_angstrom": 0.114, "relaxation_settled": true, "thickest_mixed_layer_angstrom": 0.0, "contact_atoms": 83, "contact_atoms_over_3.6_angstrom_from_the_semiconductors": 56, "structure_from_the_learned_potential": {"lattice_angstrom": [[4.639, 6.561, 0.0], [-9.278, 6.561, 0.0], [-2.115, 2.587, 41.721]], "species": ["Ir", "Ir", "Ir", "Ir", "Ir", "Ir", "Ir", "Ir", "Ir", "Ir", "Ir", "Ir", "Ir", "Ir", "Ir", "Ir", "Ir", "Ir", "Ir", "Ir", "Ir", "Ir", "Ir", "Cd", "Te", "Te", "Te", "Cd", "Cd", "Cd", "Te", "Te", "Te", "Cd", "Te", "Cd", "Cd", "Te", "Te", "Te", "Cd", "Cd", "Cd", "Te", "Te", "Te", "Cd", "Cd", "Cd", "Te", "Te", "Te", "Cd", "Cd", "Cd", "Te", "Te", "Te", "Cd", "Cd", "Cd", "Te", "Te", "Te", "Cd", "Cd", "Cd", "Te", "Te", "Te", "Cd", "Cd", "Cd", "Te", "Te", "Te", "Cd", "Cd", "Cd", "Cd", "Cd", "Te", "Te", "Cd", "Te", "Cd", "Cd", "Te", "Te", "Te", "Cd", "Te", "Cd", "Cd", "Cd", "Te", "Te", "Te", "Te", "Ir", "Ir", "Ir", "Ir", "Ir", "Ir", "Ir", "Ir", "Ir", "Ir", "Ir", "Ir", "Ir", "Ir", "Ir", "Ir", "Ir", "Ir", "Ir", "Ir", "Ir", "Ir", "Ir", "Ir", "Ir", "Ir", "Ir", "Ir", "Ir", "Ir", "Ir", "Ir", "Ir", "Ir", "Ir", "Ir", "Ir", "Ir", "Ir", "Ir", "Ir", "Ir", "Ir", "Ir", "Ir", "Ir", "Ir", "Ir", "Ir", "Ir", "Ir", "Ir", "Ir", "Ir", "Ir", "Ir", "Ir", "Ir", "Ir", "Ir"], "cartesian_positions_angstrom": [[1.955, 5.362, -15.917], [-5.066, 10.289, -15.893], [-0.395, 6.989, -15.897], [0.364, 3.177, -15.878], [-1.998, 4.828, -15.884], [-2.737, 8.641, -15.881], [-3.504, 2.661, -15.88], [-1.153, 1.007, -15.856], [-5.837, 4.278, -15.843], [-8.115, 5.953, -15.814], [-4.321, 6.454, -15.819], [-6.614, 8.048, -15.785], [-0.796, 8.893, -14.087], [-3.119, 10.522, -14.062], [-4.649, 8.379, -14.048], [1.551, 7.274, -14.061], [0.023, 5.068, -14.067], [-2.33, 6.748, -14.031], [2.324, 3.463, -14.026], [-1.664, 2.973, -14.012], [3.852, 5.671, -14.0], [-3.897, 4.542, -13.92], [-6.188, 6.157, -13.801], [0.569, 1.506, -13.481], [1.888, 5.361, -12.216], [-1.767, 4.935, -12.207], [-3.676, 12.107, -12.062], [-2.683, 8.64, -12.015], [0.942, 8.81, -11.934], [-6.134, 8.507, -11.861], [-5.124, 4.942, -11.554], [-2.321, 1.753, -9.45], [-2.32, 8.225, -9.266], [-4.542, 6.506, -9.229], [-6.844, 8.25, -9.2], [0.065, 0.163, -9.303], [0.049, 6.819, -8.787], [-4.648, 4.886, -6.941], [-4.63, 11.573, -7.049], [-0.013, 4.818, -6.904], [-2.359, 9.884, -6.907], [-6.877, 9.9, -6.873], [-2.383, 3.227, -6.96], [-2.32, 8.201, -4.639], [-6.959, 8.201, -4.639], [-2.32, 1.64, -4.639], [-4.639, 6.561, -4.639], [-9.278, 6.561, -4.639], [0.0, 6.561, -4.639], [-4.639, 4.92, -2.32], [-4.639, 11.481, -2.32], [0.0, 4.92, -2.32], [-2.32, 9.841, -2.32], [-6.959, 9.841, -2.32], [-2.32, 3.28, -2.32], [-2.32, 8.201, 0.0], [-6.959, 8.201, 0.0], [-2.32, 1.64, 0.0], [-4.639, 6.561, 0.0], [-9.278, 6.561, 0.0], [0.0, 6.561, 0.0], [-4.639, 4.92, 2.32], [-4.639, 11.481, 2.32], [0.0, 4.92, 2.32], [-2.32, 9.841, 2.32], [-6.959, 9.841, 2.32], [-2.32, 3.28, 2.32], [-2.32, 8.201, 4.639], [-6.959, 8.201, 4.639], [-2.32, 1.64, 4.639], [-4.639, 6.561, 4.639], [-9.278, 6.561, 4.639], [0.0, 6.561, 4.639], [-4.618, 4.895, 6.946], [-4.634, 11.484, 6.98], [-0.013, 4.942, 6.986], [-2.301, 9.839, 6.929], [-6.973, 9.907, 6.866], [-2.303, 3.251, 6.962], [-4.625, 6.646, 9.134], [4.518, 6.679, 9.184], [-6.99, 8.146, 9.125], [-2.228, 8.129, 9.244], [0.129, 6.504, 9.332], [-2.365, 1.779, 9.435], [-2.215, 10.028, 11.254], [-6.876, 9.746, 11.36], [-4.641, 11.455, 11.461], [-4.708, 5.212, 11.597], [0.136, 4.794, 11.632], [-2.443, 3.417, 11.83], [0.596, 8.685, 13.917], [1.394, 5.672, 14.062], [-4.755, 11.82, 14.192], [-5.431, 5.568, 14.279], [-6.446, 8.923, 14.542], [-2.605, 9.46, 14.549], [-0.826, 1.956, 14.575], [-1.878, 5.751, 14.594], [-0.549, 9.858, 16.186], [1.752, 8.178, 16.248], [2.497, 4.433, 16.259], [-2.915, 11.532, 16.289], [-4.489, 9.323, 16.328], [-1.358, 3.848, 16.362], [-2.146, 7.652, 16.39], [0.975, 2.214, 16.402], [-5.988, 7.114, 16.41], [4.075, 6.6, 16.409], [0.152, 6.029, 16.424], [-3.704, 5.494, 16.435], [2.112, 6.326, 18.184], [-2.512, 9.604, 18.195], [-5.634, 5.171, 18.206], [-4.842, 11.22, 18.207], [-0.206, 7.956, 18.211], [-3.306, 3.56, 18.216], [-1.015, 1.948, 18.228], [-7.925, 6.841, 18.227], [-6.378, 9.066, 18.242], [0.594, 4.112, 18.239], [-4.09, 7.416, 18.25], [-1.756, 5.756, 18.267], [2.507, 4.406, 20.112], [-4.421, 9.315, 20.148], [-2.153, 7.7, 20.134], [0.186, 6.044, 20.114], [0.941, 2.217, 20.13], [-6.005, 7.13, 20.113], [-3.695, 5.483, 20.108], [-1.343, 3.833, 20.14], [4.062, 6.571, 20.121], [-2.947, 11.52, 20.149], [-0.584, 9.853, 20.138], [1.708, 8.229, 20.132], [-6.384, 9.047, 22.022], [-4.056, 7.388, 22.024], [-1.75, 5.76, 22.031], [0.559, 4.133, 22.026], [-7.934, 6.858, 22.036], [-5.63, 5.226, 22.029], [-3.291, 3.579, 22.035], [-0.969, 1.935, 22.034], [-4.885, 11.255, 22.072], [-2.507, 9.59, 22.074], [-0.189, 7.94, 22.058], [2.113, 6.309, 22.044], [-6.032, 7.152, 23.927], [-3.677, 5.49, 23.95], [-1.356, 3.852, 23.986], [0.975, 2.2, 23.942], [-2.916, 11.514, 23.964], [-0.587, 9.876, 23.953], [1.777, 8.215, 23.944], [4.034, 6.607, 23.945], [-4.461, 9.309, 23.948], [-2.156, 7.681, 23.938], [0.189, 6.021, 23.962], [2.492, 4.386, 23.967]]}, "structure_relaxed_in_r2scan": {"lattice_angstrom": [[4.639, 6.561, 0.0], [-9.278, 6.561, 0.0], [-2.116, 2.6, 41.721]], "species": ["Ir", "Ir", "Ir", "Ir", "Ir", "Ir", "Ir", "Ir", "Ir", "Ir", "Ir", "Ir", "Ir", "Ir", "Ir", "Ir", "Ir", "Ir", "Ir", "Ir", "Ir", "Ir", "Ir", "Cd", "Te", "Te", "Te", "Cd", "Cd", "Cd", "Te", "Te", "Te", "Cd", "Te", "Cd", "Cd", "Te", "Te", "Te", "Cd", "Cd", "Cd", "Te", "Te", "Te", "Cd", "Cd", "Cd", "Te", "Te", "Te", "Cd", "Cd", "Cd", "Te", "Te", "Te", "Cd", "Cd", "Cd", "Te", "Te", "Te", "Cd", "Cd", "Cd", "Te", "Te", "Te", "Cd", "Cd", "Cd", "Te", "Te", "Te", "Cd", "Cd", "Cd", "Cd", "Cd", "Te", "Te", "Cd", "Te", "Cd", "Cd", "Te", "Te", "Te", "Cd", "Te", "Cd", "Cd", "Cd", "Te", "Te", "Te", "Te", "Ir", "Ir", "Ir", "Ir", "Ir", "Ir", "Ir", "Ir", "Ir", "Ir", "Ir", "Ir", "Ir", "Ir", "Ir", "Ir", "Ir", "Ir", "Ir", "Ir", "Ir", "Ir", "Ir", "Ir", "Ir", "Ir", "Ir", "Ir", "Ir", "Ir", "Ir", "Ir", "Ir", "Ir", "Ir", "Ir", "Ir", "Ir", "Ir", "Ir", "Ir", "Ir", "Ir", "Ir", "Ir", "Ir", "Ir", "Ir", "Ir", "Ir", "Ir", "Ir", "Ir", "Ir", "Ir", "Ir", "Ir", "Ir", "Ir", "Ir"], "cartesian_positions_angstrom": [[1.95, 5.359, -15.89], [-5.063, 10.292, -15.872], [-0.417, 7.014, -15.898], [0.35, 3.183, -15.885], [-2.015, 4.849, -15.896], [-2.753, 8.665, -15.872], [-3.525, 2.654, -15.885], [-1.186, 1.028, -15.873], [-5.83, 4.285, -15.838], [-8.129, 5.937, -15.826], [-4.324, 6.48, -15.839], [-6.595, 8.063, -15.798], [-0.808, 8.91, -14.068], [-3.117, 10.527, -14.034], [-4.648, 8.38, -14.038], [1.521, 7.297, -14.072], [-0.006, 5.084, -14.066], [-2.352, 6.772, -14.039], [2.322, 3.455, -14.023], [-1.674, 2.974, -14.032], [3.836, 5.659, -13.997], [-3.9, 4.543, -13.934], [-6.158, 6.153, -13.85], [0.567, 1.477, -13.54], [1.876, 5.372, -12.237], [-1.813, 4.965, -12.218], [-3.666, 12.149, -12.045], [-2.704, 8.629, -12.012], [0.97, 8.844, -11.939], [-6.159, 8.509, -11.86], [-5.19, 4.902, -11.534], [-2.3, 1.73, -9.416], [-2.316, 8.22, -9.233], [-4.526, 6.477, -9.288], [-6.849, 8.203, -9.174], [0.06, 0.089, -9.36], [0.058, 6.829, -8.817], [-4.635, 4.897, -6.925], [-4.624, 11.563, -7.017], [-0.004, 4.832, -6.906], [-2.346, 9.892, -6.926], [-6.872, 9.887, -6.916], [-2.373, 3.231, -6.994], [-2.32, 8.201, -4.639], [-6.959, 8.201, -4.639], [-2.32, 1.64, -4.639], [-4.639, 6.561, -4.639], [-9.278, 6.561, -4.639], [0.0, 6.561, -4.639], [-4.639, 4.92, -2.32], [-4.639, 11.481, -2.32], [0.0, 4.92, -2.32], [-2.32, 9.841, -2.32], [-6.959, 9.841, -2.32], [-2.32, 3.28, -2.32], [-2.32, 8.201, 0.0], [-6.959, 8.201, 0.0], [-2.32, 1.64, 0.0], [-4.639, 6.561, 0.0], [-9.278, 6.561, 0.0], [0.0, 6.561, 0.0], [-4.639, 4.92, 2.32], [-4.639, 11.481, 2.32], [0.0, 4.92, 2.32], [-2.32, 9.841, 2.32], [-6.959, 9.841, 2.32], [-2.32, 3.28, 2.32], [-2.32, 8.201, 4.639], [-6.959, 8.201, 4.639], [-2.32, 1.64, 4.639], [-4.639, 6.561, 4.639], [-9.278, 6.561, 4.639], [0.0, 6.561, 4.639], [-4.612, 4.884, 6.928], [-4.621, 11.452, 6.951], [-0.011, 4.919, 6.952], [-2.289, 9.802, 6.99], [-6.973, 9.881, 6.916], [-2.298, 3.233, 6.981], [-4.616, 6.6, 9.164], [4.539, 6.593, 9.221], [-6.982, 8.098, 9.132], [-2.213, 8.094, 9.277], [0.12, 6.41, 9.374], [-2.361, 1.678, 9.344], [-2.135, 9.937, 11.383], [-6.871, 9.679, 11.417], [-4.605, 11.362, 11.461], [-4.654, 5.175, 11.598], [0.093, 4.663, 11.605], [-2.41, 3.294, 11.766], [0.688, 8.383, 13.599], [1.485, 5.682, 14.039], [-4.707, 11.844, 14.198], [-5.385, 5.544, 14.307], [-6.447, 8.957, 14.559], [-2.498, 9.525, 14.587], [-0.866, 1.964, 14.618], [-1.864, 5.789, 14.622], [-0.588, 9.915, 16.389], [1.613, 8.307, 16.174], [2.485, 4.464, 16.288], [-2.926, 11.568, 16.31], [-4.474, 9.351, 16.316], [-1.368, 3.882, 16.368], [-2.142, 7.691, 16.416], [0.963, 2.24, 16.419], [-5.997, 7.139, 16.396], [4.059, 6.62, 16.408], [0.158, 6.065, 16.407], [-3.712, 5.516, 16.453], [2.092, 6.349, 18.192], [-2.557, 9.641, 18.237], [-5.651, 5.244, 18.246], [-4.85, 11.26, 18.224], [-0.184, 7.966, 18.227], [-3.31, 3.591, 18.24], [-1.03, 1.981, 18.223], [-7.924, 6.858, 18.243], [-6.374, 9.085, 18.242], [0.577, 4.16, 18.238], [-4.101, 7.439, 18.265], [-1.751, 5.781, 18.272], [2.493, 4.43, 20.113], [-4.45, 9.345, 20.161], [-2.165, 7.722, 20.132], [0.181, 6.06, 20.135], [0.928, 2.246, 20.118], [-6.015, 7.158, 20.138], [-3.703, 5.516, 20.132], [-1.35, 3.866, 20.143], [4.047, 6.605, 20.118], [-2.962, 11.547, 20.154], [-0.589, 9.872, 20.137], [1.715, 8.253, 20.132], [-6.42, 9.084, 22.02], [-4.076, 7.425, 22.044], [-1.756, 5.79, 22.043], [0.56, 4.151, 22.043], [-7.951, 6.884, 22.037], [-5.644, 5.245, 22.038], [-3.292, 3.599, 22.042], [-0.981, 1.962, 22.04], [-4.888, 11.278, 22.066], [-2.506, 9.597, 22.075], [-0.199, 7.972, 22.054], [2.11, 6.336, 22.044], [-6.047, 7.18, 23.934], [-3.684, 5.514, 23.948], [-1.366, 3.872, 23.986], [0.949, 2.227, 23.954], [-2.931, 11.544, 23.959], [-0.602, 9.898, 23.949], [1.756, 8.237, 23.958], [4.034, 6.626, 23.945], [-4.497, 9.35, 23.953], [-2.158, 7.701, 23.949], [0.184, 6.042, 23.964], [2.482, 4.421, 23.962]]}}], "notes_on_the_results": {"notes": ["in cells 2 and 3 the two interfaces together are rich in the semiconductor's anions, as the search could choose among a face's endings and add atoms; a real contact with fewer to draw on could have another barrier", "the chemical potentials given are in the middle of the range that the two crystals allow; the search could add or remove atoms at those, as if from a reservoir, and the interface energy includes what that gained; had the two crystals been their only source, with pure elements left over, the same cells would give about 1.7 J/m², or less if those elements reacted in turn", "at electron barriers under 0.12 eV the Fermi level is inside r²SCAN's own conduction band, whose electrons may hold the barrier up", "the calculated gap is 0.2 to 0.4 eV narrower than the measured one"]}, "run_times": ["structure search with the learned potential PET-MAD, 5 runs (104 to 161 atoms): 708 to 1,102 s each on 16 vCPUs (AMD EPYC, Intel Xeon).", "r²SCAN relaxation in our DFT code, 4 runs (104 to 161 atoms): 110 to 917 s each on 16 vCPUs (AMD EPYC, Intel Xeon).", "r²SCAN single point in our DFT code (161 atoms): 703 s on 60 vCPUs (AMD EPYC).", "r²SCAN single point in our DFT code (104 atoms): 438 s on 16 vCPUs (Intel Xeon).", "r²SCAN single point in our DFT code, 2 runs (151 to 159 atoms): 176 to 229 s each on 60 vCPUs (AMD EPYC)."]}